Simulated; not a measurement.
{"formula": "RbMgPO4", "space_group": "Pnma", "property": "band gap under pressure", "method": {"name": "r²SCAN, from cells of slightly less and more volume with the shape and atoms relaxed, at 0 K", "program": "dft", "known_error": "In our tests of r²SCAN on nine mostly stiff crystals without moments, the gap's dE/d ln V was on average 1.0 eV from the measured one and its dE/dP 7 meV per GPa, though a soft crystal's error per GPa can be many times that."}, "notes": ["The remaining notes are on the crystal's structure and ground state.", "A real form can lie above another if it is made at high pressure or temperature. DFT can also misrank two forms, as r²SCAN puts rutile above anatase, and hcp Co above bcc.", "The gap in r²SCAN is typically 20 to 30% too narrow, by our tests."], "caution": "Some of these results are doubtful; see the notes after them.", "values": {"gap_slope_with_pressure_meV_per_GPa": 112, "gap_slope_with_log_volume_eV": -4.0, "least_direct_gap_slope_with_log_volume_eV": -4.0, "hydrostatic_bulk_modulus_GPa": 35.8}, "structure": {"cell": {"a": 8.652, "b": 5.536, "c": 9.628}, "sites": [["Rb", "4c", 0.0269, 0.25, 0.1825], ["Mg", "4c", 0.33, 0.25, 0.8971], ["P", "4c", 0.2232, 0.25, 0.56], ["O", "4c", 0.0487, 0.25, 0.5812], ["O", "4c", 0.3091, 0.25, 0.6992], ["O", "8d", 0.2262, 0.5247, -0.023]], "relaxed_in": "r²SCAN", "starting_structure": "a calculated one from the Materials Project"}, "ground_state": {"method": "r²SCAN", "program": "dft", "energy_above_hull_meV_per_atom": 13, "band_gap_eV": 4.94, "magnetic_order": "none"}, "notes_on_the_results": {"notes": ["With 2% less and more volume (steps of 0.02 in ln V), and the shape and atoms relaxed, the pressure changes by +0.71 and −0.72 GPa, which is a bulk modulus of 35.8 GPa. Each 1% of volume changes a by 0.68%, b by 0.05% and c by 0.26%.", "The r²SCAN gap changes by +77 meV when squeezed and by −83 meV when stretched, so dE/d ln V is −4.00 eV and dE/dP is 111.8 meV per GPa.", "The gap stays direct, so the least direct gap has nearly the same slope.", "Its elastic constants didn't settle whether the structure is mechanically stable, and these results are for it with its symmetry kept.", "The remaining notes are on the crystal's structure and ground state.", "The crystal's relaxation moved far from the starting structure.", "The crystal lies 13 meV per atom above another structure of this formula, one from the Materials Project in space group Pna2_1."]}, "run_times": {"this_property": ["r²SCAN relaxation in a fixed cell, 8 runs (28 atoms, 90 k-points): from 16 s (3 steps) to 38 s (6 steps) on 16 vCPUs (AMD EPYC), summing to 3.3 min.", "r²SCAN single point with band energies, 3 runs (28 atoms, 24 k-points, bands at 52 k-points): 14 to 18 s each on 16 vCPUs (AMD EPYC), summing to 49 s.", "Together these used 66 vCPU-minutes."]}}